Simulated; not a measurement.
{"formula": "La2YInO", "space_group": "P4/mmm", "property": "Bader charges", "method": {"name": "r²SCAN+rVV10, with Bader's analysis of the density", "program": "our DFT code", "known_error": "In our tests on over 100 crystals, our DFT code's and VASP's mean charges of an element differed by 0.01 e in the median, and by about 0.3 e at most, in perchlorates, where our DFT code's match a calculation with all the electrons."}, "notes": ["A Bader charge is not an oxidation state: in a salt it's usually smaller, and in an alloy it also counts how the atoms share the space.", "Our own script averages the atoms' charges, and gives any maximum of the density on a bond between two like atoms of a non-metal or metalloid to those atoms.", "Electrons between the atoms, as in an electride, count as an atom's unless the density has a maximum there."], "values": {"mean_charges_e": {"La": 1.07, "Y": 1.29, "In": -1.9, "O": -1.52}, "mean_basin_volumes_Å3": {"La": 25.1, "Y": 19.6, "In": 40.5, "O": 12.6}}, "structure": {"cell": {"a": 5.081, "c": 4.764}, "sites": [["La", "2e", 0, 0.5, 0.5], ["Y", "1a", 0, 0, 0], ["In", "1c", 0.5, 0.5, 0], ["O", "1b", 0, 0, 0.5]], "relaxed_in": "r²SCAN+rVV10", "starting_structure": "a calculated one from the Alexandria database"}, "ground_state": {"method": "r²SCAN+rVV10", "program": "our DFT code", "energy_above_hull_meV_per_atom": 28, "magnetic_order": "none"}, "run_times": {"this_property": ["Our DFT code, r²SCAN+rVV10 single point with Bader charges (5 atoms, 686 k-points): 14 s on 4 vCPUs (AMD EPYC)."]}}